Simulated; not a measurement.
{"formula": "Ni6AuZn5", "space_group": "P2/m", "property": "Bader charges", "method": {"name": "r²SCAN, with Bader's analysis of the density", "program": "our DFT code", "known_error": "In our tests on over 100 crystals, our DFT code's and VASP's mean charges of an element differed by 0.01 e in the median, and by about 0.3 e at most, in perchlorates, where our DFT code's match a calculation with all the electrons."}, "notes": ["Sites are numbered by element in the order of the structure's list, and are given only where an element's atoms differ by 0.05 e or more.", "A Bader charge is not an oxidation state: in a salt it's usually smaller, and in an alloy it also counts how the atoms share the space.", "Our own script averages the atoms' charges, and gives any maximum of the density on a bond between two like atoms of a non-metal or metalloid to those atoms.", "Electrons between the atoms, as in an electride, count as an atom's unless the density has a maximum there.", "The values leave out spin–orbit coupling."], "values": {"mean_charges_e": {"Ni": -0.12, "Au": -0.65, "Zn": 0.28}, "charges_of_unlike_sites_e": {"Ni1": -0.09, "Ni2": -0.14, "Zn1": 0.34, "Zn2": 0.3, "Zn3": 0.23}, "mean_basin_volumes_Å3": {"Ni": 11.8, "Au": 17.4, "Zn": 11.2}}, "structure": {"cell": {"a": 4.234, "b": 5.449, "c": 6.322, "beta": 98.98}, "sites": [["Ni", "2i", 0, 0.264, 0], ["Ni", "4o", 0.3179, 0.2547, 0.6559], ["Au", "1d", 0.5, 0, 0], ["Zn", "1e", 0.5, 0.5, 0], ["Zn", "2m", 0.172, 0, 0.3305], ["Zn", "2n", 0.1754, 0.5, 0.331]], "relaxed_in": "r²SCAN", "starting_structure": "a calculated one from the Alexandria database"}, "ground_state": {"method": "r²SCAN", "program": "our DFT code", "energy_above_hull_meV_per_atom": 24, "magnetic_order": "none"}, "run_times": {"this_property": ["Our DFT code, r²SCAN single point with Bader charges (12 atoms, 600 k-points): 19 s on 16 vCPUs (AMD EPYC)."]}}